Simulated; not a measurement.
{"formula": "Ca5Ge3O11", "space_group": "P-1", "property": "core-level binding energy in X-ray photoemission", "of": {"line": "Ca 2p3/2"}, "method": {"name": "HSE06 without the valence electrons' spin–orbit coupling, with a core electron taken out of one atom in a supercell of 76 atoms, and the valence electrons relaxed (ΔSCF)", "program": "dft", "known_error": "In our tests without moments, this calculation in HSE06 missed 25 measured lines of B to Ti by 0.45 eV on average, mostly on the low side."}, "notes": ["The hole leaves the supercell charged. The DFT code adds 0.63 eV for its periodic images, with the electrons' permittivity of 3.1 to 3.2 that it gives in r²SCAN.", "Counted from the valence band's top, an energy tells as much of that top as of the atom's charge, and a spectrum that is counted from the Fermi level would lie higher.", "The sites of Ca are numbered as the structure lists them, and a value without a site is the mean over its atoms.", "The energies are the calculation's own, with no measured line to set their scale. In the supercell, the DFT code's search for a lower state of the electrons was off. Satellites, vibrations and surfaces are left out.", "The remaining notes are on the crystal's structure and ground state.", "The gap in r²SCAN is typically 20 to 30% too narrow, by our tests."], "values": {"binding_energy_from_the_valence_band_top_eV": 342.87, "binding_energy_from_the_valence_band_top_by_site_eV": {"Ca1": 342.9, "Ca2": 342.61, "Ca3": 342.48, "Ca4": 343.48, "Ca5": 342.88}, "counted_from": "the valence band's top"}, "structure": {"cell": {"a": 6.96, "b": 6.981, "c": 11.019, "alpha": 85.45, "beta": 84.47, "gamma": 77.53}, "sites": [["Ca", "2i", 0.0032, 0.0325, 0.2431], ["Ca", "2i", 0.0747, 0.4506, 0.7536], ["Ca", "2i", 0.2887, 0.7009, 0.0044], ["Ca", "2i", 0.318, 0.6743, 0.4931], ["Ca", "2i", 0.4596, 0.0947, 0.7681], ["Ge", "2i", 0.1939, 0.1828, 0.4636], ["Ge", "2i", 0.2059, 0.2142, 0.0159], ["Ge", "2i", 0.4542, 0.4263, 0.2675], ["O", "2i", 0.0107, 0.6859, 0.8946], ["O", "2i", 0.0251, 0.7118, 0.6051], ["O", "2i", 0.1319, 0.1533, 0.8766], ["O", "2i", 0.1645, 0.1579, 0.621], ["O", "2i", 0.248, 0.5779, 0.2117], ["O", "2i", 0.2834, 0.9664, 0.3873], ["O", "2i", 0.2924, 0.9941, 0.1025], ["O", "2i", 0.3658, 0.3414, 0.4237], ["O", "2i", 0.3742, 0.3612, 0.9633], ["O", "2i", 0.3991, 0.7788, 0.7956], ["O", "2i", 0.4085, 0.4274, 0.6696]], "relaxed_in": "r²SCAN", "starting_structure": "a measured one from the Crystallography Open Database"}, "ground_state": {"method": "r²SCAN", "program": "dft", "energy_above_hull_meV_per_atom": 10, "magnetic_order": "none"}, "notes_on_the_results": {"notes": ["The same calculation in plain r²SCAN gives a mean of 346.13 eV. Part of that difference is the core's own, and alike in all of the element's crystals."]}, "run_times": {"this_property": ["HSE06 single point (38 atoms, 8 k-points): 20 s on 16 vCPUs (AMD EPYC).", "r²SCAN DFPT permittivity and Born charges with their ground state (38 atoms, 18 k-points, further k-points of its own for the field's response): 39 s on 16 vCPUs (AMD EPYC).", "pydefect, image-charge correction: 2 s on 4 vCPUs (Intel Xeon).", "HSE06 ΔSCF core-level binding energy from a ground state and a spin-polarised core-hole run, 5 runs (76 atoms, 4 k-points): 17 to 23 min each on 32 vCPUs, summing to 96 min.", "r²SCAN single point (38 atoms, 8 k-points): 9 s on 4 vCPUs (AMD EPYC).", "r²SCAN ΔSCF core-level binding energy from a ground state and a spin-polarised core-hole run, 5 runs (76 atoms, 4 k-points): 63 to 96 s each on 16 vCPUs (AMD EPYC), summing to 6.2 min.", "Together these used 53 vCPU-hours."]}}